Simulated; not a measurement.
{"formula": "C10H24Cl4CuN4S2", "space_group": "P-1", "property": "refractive index and optical absorption", "method": {"name": "r²SCAN+rVV10 by independent particles, moved to HSE06's gap, without excitons, local fields, phonons or spin–orbit coupling", "program": "dft", "known_error": "We have no test on magnets, and in our tests on 54 other crystals with direct gaps over 1.2 eV, it missed the refractive index measured below the gap by 3% on average."}, "notes": ["The onsets share the error of HSE06's gap. In our tests on 44 magnetic insulators of 3d metals, HSE06 missed the measured gap, mostly an edge of absorption, by 0.7 eV on average, and was usually too wide.", "The remaining notes are on the crystal's structure and ground state.", "r²SCAN binds monovalent Cu in halides too weakly against divalent Cu and the metal, by 0.3 to 0.5 eV for each Cu atom in our tests against measurement. So it makes the real CuCl, CuBr and CuI unstable, and halides with less Cu too stable.", "Without a U, the gap in r²SCAN+rVV10 of a compound with moments on an open d shell can be several times too narrow.", "r²SCAN+rVV10 can choose the wrong magnetic order, or give one to a crystal that really has none."], "caution": "Some of these results are doubtful; see the notes after them.", "values": {"refractive_index_at_long_wavelengths": 1.7, "electronic_permittivity": 2.91, "refractive_index_at_589_nm": 1.73, "refractive_index_at_589_nm_by_polarisation": {"at 35° from c": 1.6, "at 28° from a": 1.77, "at 40° from b": 1.82}, "birefringence_at_long_wavelengths": 0.189, "birefringence_at_589_nm": 0.215, "abbe_number": 28, "onset_of_direct_absorption_at_1_per_μm_eV": 3.06, "onset_above_band_gap_eV": 0.02, "onset_of_direct_absorption_at_10_per_μm_eV": 4.05, "direct_absorption_at_589_nm_per_μm": 0, "efficiency_of_an_ideal_solar_cell_0.5_μm_thick_by_direct_absorption_percent": 1.2}, "structure": {"cell": {"a": 7.556, "b": 7.88, "c": 8.728, "alpha": 102.25, "beta": 93.23, "gamma": 114.34}, "sites": [["N", "2i", 0.027, 0.4852, 0.8035], ["N", "2i", 0.3568, 0.6859, 0.8341], ["H", "2i", 0.0559, 0.3964, 0.8602], ["H", "2i", 0.113, 0.5313, 0.2127], ["H", "2i", 0.164, 0.1461, 0.6497], ["H", "2i", 0.2185, 0.0234, 0.4786], ["H", "2i", 0.2911, 0.4387, 0.538], ["H", "2i", 0.3907, 0.0749, 0.8219], ["H", "2i", 0.357, 0.3155, 0.3769], ["H", "2i", 0.3896, 0.6011, 0.8922], ["H", "2i", 0.4218, 0.7399, 0.4347], ["H", "2i", 0.4325, 0.9419, 0.6465], ["H", "2i", 0.4726, 0.8097, 0.8294], ["H", "2i", 0.4873, 0.6156, 0.273], ["Cu", "1a", 0, 0, 0], ["C", "2i", 0.1717, 0.6449, 0.788], ["C", "2i", 0.2785, 0.1096, 0.6016], ["C", "2i", 0.3292, 0.992, 0.6988], ["C", "2i", 0.412, 0.4067, 0.4989], ["C", "2i", 0.4582, 0.2945, 0.6045], ["S", "2i", 0.1006, 0.7867, 0.6959], ["Cl", "2i", 0.218, 0.944, 0.1441], ["Cl", "2i", 0.2433, 0.3044, 0.0069]], "relaxed_in": "r²SCAN+rVV10", "starting_structure": "a measured one from the Crystallography Open Database"}, "ground_state": {"method": "r²SCAN+rVV10", "program": "dft", "energy_above_hull_meV_per_atom": 144, "magnetic_order": "antiferromagnetic"}, "notes_on_the_results": {"notes": ["Every transition is moved up by 1.67 eV, which makes the least direct gap 3.06 eV, as in HSE06. That is also its band gap, to within 0.02 eV.", "The transition across r²SCAN+rVV10's least direct gap is weak: its Kane energy 2|p|²/m is 0.04 eV, as a mean over polarisations. No transition at that point up to 3.0 eV higher has a mean Kane energy of 1 eV.", "Some polarisation reaches 1 per μm at 3.06 eV, but from 3.14 to 3.58 eV none does, and only at 6.30 eV do they all. The first polarisation lies at 54° from b and the last at 36° from c, 70° apart. In between, the strongest absorption falls back to 0.00 per μm, at 3.24 eV.", "Up to 10 eV, the mean ε₂, smoothed by 0.1 eV, has peaks of 0.68 at 4.1 eV, 1.3 at 5.6 eV, 1.1 at 6.6 eV and 1.9 at 7.5 eV.", "Sunlight (AM1.5G) offers 1.6 mA/cm² above the band gap of 3.04 eV, of which a film 500 nm thick on a mirror, with no reflection at its front, absorbs 0.5. With only the radiative loss of a perfect absorber with that gap, a film's efficiency would be 1.2%. That is as uncertain as the absorption near the edge.", "The shift exceeds the gap that it corrects, so the strength of the absorption near the edge is uncertain. Where that absorption is strong, the index is uncertain too, even at long wavelengths. In a magnet one shift for all transitions is crude, and those within an ion's own shell, which colour many such crystals, are missing. Local fields, which are strong in a molecule or a molecular ion, would lower the index most along its bonds, and can halve the birefringence.", "A weaker band lies below the main absorption, and the onset at 1 per μm may be either's.", "The remaining notes are on the crystal's structure and ground state.", "Its volume ends 5% smaller than in the measured structure from which it began. The calculation leaves out thermal and zero-point expansion."]}, "run_times": {"this_property": ["HSE06 single point with band energies (90 atoms, 6 k-points, bands at 6 k-points, spin-polarised): 2.4 min on 32 vCPUs (AMD EPYC).", "r²SCAN+rVV10 single point with independent-particle optics (90 atoms, 60 k-points, 362 bands, k·p interpolation between the k-points, spin-polarised): 7.9 min on 16 vCPUs (Intel Xeon).", "r²SCAN+rVV10 single point with independent-particle optics (90 atoms, 60 k-points, 1 k-point for the optics, 108 empty bands, spin-polarised): 3.1 min on 16 vCPUs (Intel Xeon).", "Together these used 4.2 vCPU-hours."]}}